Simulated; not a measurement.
{"title": "Ligand's decomposition on a metal, on bare Ta(110): first OMe is adsorbed alone; and in this step it breaks at its O–C bond", "sort": "ligand's decomposition on a metal", "process": "Steps of this sort occur in chemical vapour and atomic layer deposition. These molecules and this surface are one of many combinations that were calculated for comparison, and need not be a working process.", "equation": "OMe* → O* + CH₃*", "notation": "A star marks what is bound to the surface.", "surface": "bare Ta(110), carrying the product of MeOH → OMe* + H", "molecules": ["MeOH, methanol"], "series": [{"series": "on several surfaces: first OMe is adsorbed alone; and in this step it breaks at its O–C bond", "what_changes": "the surface", "here": "bare Ta(110)"}], "method": {"slab": "The slab was cut from the bulk crystal, with 4 atomic layers. The lowest 2 are held at the bulk's places. The cell has r²SCAN+rVV10's own lattice constants. For this record DFT relaxed all but the 32 held atoms of the slab's 69 (Ta₆₄CH₃O), in a periodic cell of 11.41 by 11.41 Å at 109° (1.23 nm²) that is 22.5 Å high.", "dft": "Plane-wave PAW DFT in our DFT code, with a cutoff of 540 eV (around which the plane waves fade out), a 3×3 mesh of k-points shifted from Γ by 0.5 and 0.5 of a step, Gaussian smearing of 0.2 eV and a dipole correction. Structures were converged on r²SCAN+rVV10's own forces, to 0.03 eV/Å unless a doubt says otherwise, by our optimiser, in which a learned potential only chooses the next point. Each energy is then a single point with a search for lower electronic states, magnetic ones included. The values in rev-vdW-DF2 and RPBE are such single points on r²SCAN+rVV10's structures, and not those methods' own minima or saddles. RPBE has no dispersion term, so can put a state that dispersion binds, as it does a large adsorbed molecule, far too high.", "search": "Paths were searched with the potential PET-MAD (PET-MAD-S 1.6, learned from r²SCAN without spin), with D3(BJ) added. From 3 choices of reacting atoms it relaxed 336 poses with the bonds half made, tried to climb from 49 of them to saddles, and drove the bonds from 30 other starts, and found 29 paths, repeats included. A second learned potential made 182 further searches for saddles. The path that is given began as the second potential's proposal. 6 of the lowest paths were then tried in DFT. The record gives one that runs downhill from the gas if there is one, and otherwise the lowest, preferring those without side reactions. Each saddle has a negative curvature in DFT, and was followed down on both sides. A lower path, or another reaction altogether, may exist.", "zero_point_terms": "They are harmonic, from the vibrations of 8 atoms at and around the reacting bonds, with all the others held. Each is for r²SCAN+rVV10's own states, and needn't suit a method whose value is between others.", "warnings": "The optimiser's points go through the program's interface for dynamics, which can warn of a trajectory's energy whenever the search jumps to an unrelated structure. A real change of electronic state at a given structure shows against its single point, and is then listed as a doubt."}, "known_errors": ["This sort of step hasn't been checked against measurements. Where 17 of our saddles' energies from the gas were set against experiments, mostly for small molecules on silicon and metals, r²SCAN+rVV10 was off by 0.38 eV on average (70% of their mean size), and too low in 16. On the same structures the error was 0.30 eV (55%) in rev-vdW-DF2, 0.28 eV (51%) in RPBE.", "In 97 random steps of this kind, searched with one potential, a second search with twice the tries found a path more than 0.1 eV lower, or one with no barrier, in 16, where barriers averaged 0.9 eV. Three slower ones hadn't ended, and neither search can find a mechanism that wasn't among its routes.", "On our structures, mostly of non-metals, VASP's single points repeated 133 of r²SCAN+rVV10's barriers to 0.008 eV on average (1% of their mean size), and 159 reaction energies to 0.012 eV (1%). A finer k-mesh moved such values by under 0.01 eV on average (under 1%), and by 0.17 eV at most.", "Energies are electronic ones, extrapolated to no smearing, with no zero-point, thermal or entropy terms and no spin–orbit coupling. They hold for this slab and coverage, and the slab's size wasn't varied for this case."], "reacting_bonds": {"site_and_mechanism": "with the ligand's C brought to a Ta atom bonded to one O and ten Ta", "bonds_to_break": ["O66–C65"], "pairs_that_the_search_drew_together": ["C65–Ta50"], "bonds_free_to_break_or_stay": ["O66–Ta50", "O66–Ta51", "O66–Ta55"]}, "outcome": "One saddle was found on the path.", "values": [{"quantity": "barrier", "definition": "The energy of the saddle less that of the surface before the step.", "eV": {"r²SCAN+rVV10": 1.1, "rev-vdW-DF2": 1.07, "RPBE": 0.97}, "agreement": "The slab's 2 methods with dispersion span 0.03 eV, or 3% of r²SCAN+rVV10's value.", "zero_point_term_to_add_eV": {"r²SCAN+rVV10": -0.15}}, {"quantity": "reverse barrier", "definition": "The energy of the saddle less that of the path's end.", "eV": {"r²SCAN+rVV10": 3.2, "rev-vdW-DF2": 2.87, "RPBE": 2.69}, "agreement": "The slab's 2 methods with dispersion span 0.33 eV, or 10% of r²SCAN+rVV10's value.", "zero_point_term_to_add_eV": {"r²SCAN+rVV10": -0.01}}, {"quantity": "reaction energy", "definition": "The energy of the path's end less that of the surface before the step. It's negative where the step releases energy. The product is the minimum in which this path ends, and may not be the lowest.", "eV": {"r²SCAN+rVV10": -2.1, "rev-vdW-DF2": -1.8, "RPBE": -1.72}, "agreement": "The slab's 2 methods with dispersion agree on the sign, and span 0.30 eV, or 14% of r²SCAN+rVV10's value. RPBE, without dispersion, has the same sign as r²SCAN+rVV10.", "zero_point_term_to_add_eV": {"r²SCAN+rVV10": -0.14}}], "rate_constants": {"about": "log₁₀ of rates in s⁻¹ over one saddle at one site, by harmonic transition-state theory. Each takes its method's energies, and r²SCAN+rVV10's quantum vibrations of the atoms that the zero-point terms cover, with those under 50 cm⁻¹ raised to that. The spread is that of the methods with dispersion. It isn't the whole error, since tunnelling, other paths, anharmonic motion and the other atoms' entropy are left out. None is given where a barrier is too low for the theory, or from a molecule that the method binds by under 3kT. They haven't been checked against measurements, and aren't rates of growth or etching.", "tables": [{"of": "From the surface before the step over the saddle.", "rates": [{"celsius": 100, "log10_per_second": {"r²SCAN+rVV10": 0.5, "rev-vdW-DF2": 1.0, "RPBE": 2.3}, "spread_in_decades": 0.5}, {"celsius": 200, "log10_per_second": {"r²SCAN+rVV10": 3.4, "rev-vdW-DF2": 3.8, "RPBE": 4.8}, "spread_in_decades": 0.4}, {"celsius": 300, "log10_per_second": {"r²SCAN+rVV10": 5.3, "rev-vdW-DF2": 5.6, "RPBE": 6.5}, "spread_in_decades": 0.3}, {"celsius": 400, "log10_per_second": {"r²SCAN+rVV10": 6.7, "rev-vdW-DF2": 6.9, "RPBE": 7.6}, "spread_in_decades": 0.2}]}, {"of": "Backwards from the path's end over the saddle.", "rates": [{"celsius": 100, "log10_per_second": {"r²SCAN+rVV10": -28.9, "rev-vdW-DF2": -24.4, "RPBE": -22.0}, "spread_in_decades": 4.5}, {"celsius": 200, "log10_per_second": {"r²SCAN+rVV10": -19.6, "rev-vdW-DF2": -16.1, "RPBE": -14.2}, "spread_in_decades": 3.5}, {"celsius": 300, "log10_per_second": {"r²SCAN+rVV10": -13.6, "rev-vdW-DF2": -10.6, "RPBE": -9.1}, "spread_in_decades": 3.0}, {"celsius": 400, "log10_per_second": {"r²SCAN+rVV10": -9.3, "rev-vdW-DF2": -6.8, "RPBE": -5.5}, "spread_in_decades": 2.5}]}]}, "notes": ["A separate search over sites and conformers found no product of this equation alone that lies more than 0.05 eV below this path's."], "states": {"about": "All of these are r²SCAN+rVV10's, unless a key names another method. An atom's number is its place in the cell, and a bonded neighbour is any atom within about 1.3 times the sum of the covalent radii, which at a saddle can be a mere contact. Energies count from the surface before the step, with any arriving gas far away. An imaginary wavenumber is from DFT's curvature along a direction that the optimiser's model gave, so its size is a lower limit. Stiff vibrations are the harmonic ones above 1300 cm⁻¹, of the atoms around the reacting bonds alone. Atoms' moments are Hirshfeld's. A d band's centre is taken from 10 eV below the Fermi level to 5 eV above. The dipole is the whole cell's, and is positive where its positive end is on top.", "in_order": [{"state": "the surface before the step", "is": "a minimum", "energy_eV": 0.0, "lengths_Å": {"O66–C65": 1.45, "C65–Ta50": 3.27, "O66–Ta50": 2.18, "O66–Ta51": 2.24, "O66–Ta55": 2.18}, "stiff_vibrations_per_cm": [1456, 1472, 1482, 3020, 3112, 3114], "bonded_neighbours_Å": {"Ta50": "O66 2.18, 10 Ta at 2.81 to 3.32", "Ta51": "O66 2.24, 10 Ta at 2.79 to 3.29", "Ta55": "O66 2.18, 10 Ta at 2.81 to 3.32", "C65": "H69 1.09, H67 1.09, H68 1.09, O66 1.45", "O66": "C65 1.45, Ta50 2.18, Ta55 2.18, Ta51 2.24"}, "bader_charges_e": {"Ta50": 0.17, "Ta51": 0.14, "Ta55": 0.17, "C65": 0.46, "O66": -1.29}, "work_function_eV": 4.48, "d_band_centres_from_the_fermi_level_eV": {"Ta50": 0.6, "Ta51": 0.58, "Ta55": 0.6}, "dipole_e_Å": 0.38}, {"state": "the path's start", "is": "a minimum", "energy_eV": 0.0, "lengths_Å": {"O66–C65": 1.45, "C65–Ta50": 3.27, "O66–Ta50": 2.19, "O66–Ta51": 2.23, "O66–Ta55": 2.19}}, {"state": "the saddle", "is": "a saddle", "energy_eV": 1.1, "lengths_Å": {"O66–C65": 2.05, "C65–Ta50": 3.59, "O66–Ta50": 2.08, "O66–Ta51": 2.12, "O66–Ta55": 2.08}, "imaginary_wavenumber_per_cm": 591, "stiff_vibrations_per_cm": [1406, 1412, 3095, 3272, 3274], "bonded_neighbours_Å": {"Ta50": "O66 2.08, 10 Ta at 2.81 to 3.30", "Ta51": "O66 2.12, 10 Ta at 2.80 to 3.38", "Ta55": "O66 2.08, 10 Ta at 2.81 to 3.30", "C65": "H67 1.08, H68 1.08, H69 1.08", "O66": "Ta55 2.08, Ta50 2.08, Ta51 2.12"}, "bader_charges_e": {"Ta50": 0.29, "Ta51": 0.26, "Ta55": 0.29, "C65": 0.03, "O66": -1.21}, "moments_muB": {"cell": 0.32, "Ta50": -0.01, "Ta51": 0.0, "Ta55": -0.01, "C65": 0.42, "O66": -0.02}, "work_function_eV": 4.52, "dipole_e_Å": 0.35}, {"state": "the path's end", "is": "a minimum", "energy_eV": -2.1, "lengths_Å": {"O66–C65": 3.04, "C65–Ta50": 2.4, "O66–Ta50": 2.08, "O66–Ta51": 2.04, "O66–Ta55": 2.01}, "stiff_vibrations_per_cm": [1331, 1366, 2680, 2833, 2926], "bonded_neighbours_Å": {"Ta50": "O66 2.08, C65 2.40, 10 Ta at 2.83 to 3.32", "Ta51": "O66 2.04, 10 Ta at 2.79 to 3.46", "Ta55": "O66 2.01, 10 Ta at 2.81 to 3.33", "C65": "H68 1.11, H69 1.11, H67 1.13, Ta50 2.40, Ta54 2.45, Ta49 2.45", "O66": "Ta55 2.01, Ta51 2.04, Ta50 2.08"}, "bader_charges_e": {"Ta50": 0.62, "Ta51": 0.32, "Ta55": 0.39, "C65": -0.66, "O66": -1.27}, "work_function_eV": 4.6, "dipole_e_Å": 0.29, "other_bonds_since_the_reactants": "Ta49–C65, Ta54–C65 and Ta54–H67 formed"}]}, "structures": {"about": "Positions in Å of the reacting groups and the atoms that hold them, with the vacuum along +z. The slab is periodic in its plane, so two bonded atoms may be printed a cell apart. The minima and saddles are r²SCAN+rVV10's.", "the path's start": "Ta49 3.81 5.40 12.90; Ta50 2.83 8.07 12.94; Ta51 1.82 10.82 12.90; Ta54 5.77 8.02 12.85; Ta55 4.74 10.78 12.94; C65 3.25 9.80 15.68; O66 3.28 9.78 14.22; H67 3.32 10.84 16.01; H68 2.31 9.36 16.01; H69 4.10 9.22 16.05", "the saddle": "Ta49 3.81 5.40 12.90; Ta50 2.84 8.12 12.95; Ta51 1.76 10.86 12.94; Ta54 5.78 8.02 12.85; Ta55 4.71 10.75 12.95; C65 3.37 9.72 16.12; O66 3.22 9.82 14.07; H67 3.45 10.78 16.29; H68 2.42 9.24 16.29; H69 4.27 9.12 16.19", "the path's end": "Ta49 3.79 5.42 12.94; Ta50 2.82 8.16 12.98; Ta51 1.69 10.88 12.97; Ta54 5.77 8.02 12.90; Ta55 4.66 10.74 12.97; C65 4.26 7.15 14.62; O66 3.16 9.92 14.02; H67 5.23 7.57 15.00; H68 3.50 7.72 15.19; H69 4.25 6.15 15.10"}, "run_times": ["search for the lowest product with the learned potential PET-MAD and D3(BJ), 2 runs (69 to 70 atoms): 133 to 214 s each on 16 vCPUs (AMD EPYC, Intel Xeon).", "first guesses at the step's saddles with the learned potential PET-MAD and D3(BJ), 3 runs (69 to 70 atoms): 153 to 218 s each on 16 vCPUs (AMD EPYC, Intel Xeon).", "relaxations with a learned potential, and not DFT, 2 runs (69 atoms): 7 to 9 s each on one shared H100.", "checks of the proposed structures with the learned potential PET-MAD and D3(BJ), 4 runs (69 to 70 atoms): 13 to 97 s each on 8 vCPUs (AMD EPYC, Intel Xeon).", "r²SCAN+rVV10 relaxation in our DFT code, with the learned potential PET-MAD choosing the steps, 11 runs (64 to 69 atoms): 253 to 593 s each on 16 vCPUs (AMD EPYC, AMD EPYC 9755, Intel Xeon).", "r²SCAN+rVV10 single point in our DFT code, with a search for lower electronic states, 14 runs (64 to 69 atoms): 1,480 to 4,158 s each on 16 vCPUs (AMD EPYC, AMD EPYC 9755, Intel Xeon).", "r²SCAN+rVV10 relaxation of a molecule in our DFT code, with the learned potential PET-MAD choosing the steps (6 atoms): 16 s on 8 vCPUs (AMD EPYC).", "r²SCAN+rVV10 single point of a molecule in our DFT code, with a search for lower electronic states (6 atoms): 18 s on 8 vCPUs (AMD EPYC).", "search for the step's paths with the learned potential PET-MAD and D3(BJ), 2 runs (69 atoms): 1,583 to 2,695 s each on 16 vCPUs (AMD EPYC).", "searches for saddles and their ends with a learned potential, and not DFT, 6 runs (69 atoms): 32 to 464 s each on one shared H100.", "turning groups about their bonds, with no energies, 2 runs: 2 to 3 s each on 4 vCPUs (AMD EPYC, Intel Xeon).", "r²SCAN+rVV10 search for saddles and their ends in our DFT code, with the learned potential PET-MAD choosing the steps, 2 runs (69 atoms): 7,486 to 54,328 s each on 16 vCPUs (AMD EPYC, Intel Xeon).", "rev-vdW-DF2 single point in our DFT code, with a search for lower electronic states, 3 runs (69 atoms): 917 to 2,110 s each on 16 vCPUs (AMD EPYC, AMD EPYC 9755, Intel Xeon Platinum 8259CL).", "RPBE single point in our DFT code, with a search for lower electronic states, 3 runs (69 atoms): 621 to 703 s each on 16 vCPUs (AMD EPYC).", "r²SCAN+rVV10 force constants by finite differences in our DFT code, 4 runs (69 atoms): 2,421 to 2,936 s each on 16 vCPUs (AMD EPYC).", "r²SCAN+rVV10 search for saddles and their ends in our DFT code, with the learned potential PET-MAD choosing the steps (69 atoms): 11,027 s on 32 vCPUs (AMD EPYC).", "r²SCAN+rVV10 single point in our DFT code, with a search for lower electronic states, 3 runs (69 atoms): 560 to 1,378 s each on 32 vCPUs (AMD EPYC, AMD EPYC 9755, Intel Xeon).", "rev-vdW-DF2 single points on 2 structures in our DFT code, with a search for lower electronic states (69 atoms): 690 s on 32 vCPUs (AMD EPYC).", "RPBE single points on 2 structures in our DFT code, with a search for lower electronic states (69 atoms): 1,163 s on 32 vCPUs (AMD EPYC 9755).", "r²SCAN+rVV10 force constants by finite differences in our DFT code (69 atoms): 3,787 s on 32 vCPUs (AMD EPYC)."]}